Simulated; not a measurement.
{"formula": "Bi5O7(NO3)", "space_group": "P2_1/c", "property": "point defect", "of": {"defect": "Sm on Bi's site", "site": ["Bi", "4e", 0.3476, 0.6879, 0.905]}, "method": {"name": "r²SCAN supercell at one k-point, searched from several starting structures in PBEsol, corrected for its size, and set against HSE06's band edges, with the 4f electrons of Sm held in the core, as many as Sm³⁺ has", "program": "VASP 6.6.1, with our DFT code for the band edges and the permittivity, and pydefect 0.10.1 for the correction", "known_error": "This sort of defect wasn't checked systematically, but donors' levels deeper than 0.1 eV were 0.4 eV from measured ones on average, and anion vacancies' 0.6 eV; any level at which the 4f shell of Sm gains or loses an electron is missing, and so is any charge that needs one; formation energies were 0.5 eV off for Schottky and Frenkel pairs, nearly all in halides, and a like calculation of neutral oxygen vacancies was 0.8 eV off."}, "notes": ["Charges from +2 to −2 were calculated, in a supercell of 128 atoms whose images lie 8.7 Å apart. There, at one mean-value k-point, away from Γ, VASP relaxed 19 defect structures with PBEsol, and then, with r²SCAN, the best at each charge that the defect held. A relaxation stops, often at its first step in the second functional, once it is predicted to gain under 4 meV more in the first or 8 meV in the second, and that gain is counted. One that runs out of steps may have up to 50 meV left. The size correction (after Kumagai and Oba) uses a static permittivity of 18 to 24 by axis. Of two sites it is on the one that is lowest at a charge of 0, by 0.17 eV in PBEsol. Its other charges were started only there, and on another site its levels may differ. Of the five sites that Bi has, only three were calculated.", "The band edges are HSE06's, by our DFT code, 3.9 eV apart. Aligned by the mean electrostatic potential, HSE06's valence-band top lies 0.49 eV below r²SCAN's, and its conduction-band bottom 0.41 eV above r²SCAN's, whose gap is 3.01 eV with the supercell's settings. These values leave out spin–orbit coupling, which narrows the ground state's gap by 0.06 eV. Unless it is said below, a deep level stays put while those edges move, so its depth changes by that edge's shift.", "An electron that might trap itself beside it wasn't sought. Only the nearest neighbours are listed, so longer bonds may be left out."], "caution": "Some of these results are doubtful; see the notes after them.", "structure": {"cell": {"a": 8.644, "b": 23.362, "c": 5.559, "beta": 108.34}, "sites": [["Bi", "4e", 0.0013, 0.2014, 0.1984], ["Bi", "4e", 0.3018, 0.5613, 0.4132], ["Bi", "4e", 0.3476, 0.6879, 0.905], ["Bi", "4e", 0.3478, 0.189, 0.8778], ["Bi", "4e", 0.3622, 0.0615, 0.4013], ["N", "4e", 0.0035, 0.0741, 0.6867], ["O", "4e", 0.0692, 0.6105, 0.9789], ["O", "4e", 0.0685, 0.5302, 0.7821], ["O", "4e", 0.145, 0.7453, 0.6602], ["O", "4e", 0.1496, 0.083, 0.8171], ["O", "4e", 0.1596, 0.234, 0.6006], ["O", "4e", 0.2525, 0.641, 0.529], ["O", "4e", 0.3986, 0.1455, 0.5705], ["O", "4e", 0.4579, 0.5291, 0.7729], ["O", "4e", 0.4805, 0.7427, 0.7164], ["O", "4e", 0.4877, 0.5968, 0.2937]], "relaxed_in": "r²SCAN", "starting_structure": "a measured one from the Crystallography Open Database"}, "values": {"stable_charges": null, "transition_levels": null, "formation_energy_with_fermi_level_at_valence_band_top_eV": null, "formation_energy_with_fermi_level_in_mid_gap_eV": null}, "ground_state": {"method": "r²SCAN", "program": "our DFT code", "energy_above_hull_meV_per_atom": 0, "magnetic_order": "none"}, "notes_on_the_results": {"notes": ["The defect's levels aren't settled, since at a charge of −1 a run didn't finish or didn't settle.", "The study goes on without counting those runs of the defect, so none of the numbers below is settled. That leaves no calculated state at a charge of −1, though one there may be stable. It may lie far lower, so any formation energy below may be far too high, and any charge beyond those that were calculated is a guess. As the Fermi level rises through the gap, the defect's charge goes from +1 to 0. (+1/0) lies 0.77 eV above the valence-band top and 3.15 eV below the conduction-band bottom: its hole traps itself on and around one Bi (one with 5 O neighbours). That comes from the closed shell's own orbital, counted from the band edge, which avoids the self-interaction that spreads such a carrier. This level moves with that edge, so HSE06's shift is no part of its depth. In our tests a carrier that spreads this far over its neighbours came out 0.2 to 0.3 eV too deep in a cell of the usual size. This study doesn't try the perfect crystal, which may trap a hole as deeply by itself.", "At a charge of 0, it has 8 O at 2.32 to 2.70 Å, where Bi had 5 O at 2.19 to 2.38 Å. At a charge of +1 the defect has the trapped hole. 25% of its orbital is on one Bi, with 52% in all on four O nearby. The Bi's 5 bonds to O, of 2.22 to 2.35 Å, shorten by between 0.05 and 0.11 Å.", "Formation energy, not settled: 0.20 eV with the Fermi level in mid-gap (−0.57 eV at the valence-band top and 0.20 eV at the conduction-band bottom), with chemical potentials, counted from the elements at 0 K, of −9.05 eV for Sm and −2.70 eV for Bi, in equilibrium with N₂ gas at 1000 K and 1 bar, solid Bi₂O₃ from the Materials Project and solid Sm₃BiO₇ (structure by analogy). By these energies the crystal can't form from N₂ and O₂ at 1000 K and 1 bar (−1.03 eV for N and −1.10 eV for O), so the growth that needs the least of those gases is taken, whether or not it is the best. Where the energy is below zero, the defect would form until it had moved the Fermi level.", "At a charge of +1 the defect can capture an electron from the conduction-band bottom, which frees 3.15 eV. Its luminescence isn't settled, since its levels aren't, so these numbers are only for information. The atoms then move, by 4.4 amu^½ Å in mass-weighted distance, and give 0.78 eV to phonons, so the emission peaks at 2.36 eV. Of that relaxation, 0.13 eV is the correction for the cell's size, mostly for the ions' polarisation beyond it. The motion and its forces are only those within the cell. By the forces that set off that motion, the phonons' mean energy is 58 meV, and so the Huang–Rhys factor is 13. That makes the band 0.50 eV wide at half its height in the cold, and 0.56 eV at 300 K. The two states' parabolas cross 1.8 eV up, which is the classical barrier to capture without light. Any error in HSE06's gap passes into these energies.", "It didn't settle on every site, so a lower one may have been missed. The 4f electrons of Sm are held in the core, so any band edge, level or trapping that they would bring is left out.", "The remaining notes are on the crystal's structure and ground state.", "Without spin–orbit coupling, a wide gap in r²SCAN of an oxide of Bi is typically within about 10% of the measured edge of absorption."]}, "run_times": {"this_property": ["Our DFT code, r²SCAN single point, 2 runs (64 atoms): 11 s (12 k-points) and 36 s (40 k-points) on 16 vCPUs (AMD EPYC).", "Our DFT code, HSE06 single point with band energies (64 atoms, 6 k-points, bands at 1 k-point): 5.1 min on 32 vCPUs (AMD EPYC).", "Our DFT code, r²SCAN single point with band energies (64 atoms, 20 k-points, bands at 4 k-points): 26 s on 16 vCPUs (AMD EPYC).", "Our DFT code, r²SCAN DFPT Γ-point phonons, permittivity and Born charges with their ground state (64 atoms, 12 k-points, further k-points of its own for the field's response): 8.8 min on 16 vCPUs (AMD EPYC).", "Our DFT code, r²SCAN DFPT Γ-point phonons with their ground state (64 atoms, 40 k-points): 58 min on 16 vCPUs (AMD EPYC).", "pydefect, finite-size charge corrections, 24 runs: 2 to 17 s each on 4 vCPUs, summing to 2.0 min.", "Its runs, timed or not, include those on the perfect crystal, and any on an element, but not those behind its hull of competing phases."]}}